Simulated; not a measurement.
{"property": "XPS core-level shifts at a defect", "host": "wurtzite ZnO", "formula": "ZnO", "space_group": "P6_3mc", "defect": "Mg on a site of Zn next to Na on a site of Zn", "symbol": "Mg_Zn–Na_Zn(-1)", "charge": -1, "series": ["Core-level shifts of Mg in wurtzite ZnO", "Core-level shifts of Na in wurtzite ZnO", "Core-level shifts of the host's atoms around a guest on a site of Zn next to Na on a site of Zn in wurtzite ZnO"], "method": "Every value is calculated by DFT, and not measured, in the plane-wave PAW program VASP 6.6.1. The cell has 140 sites, on a lattice from r²SCAN in our DFT code, with one mean-value k-point, a cutoff of 410 eV, a finer grid for the density than usual and the PAW files Mg_GW, Na_pv, O and Zn. The start is the lowest state of this charge in an earlier search of many sites, shapes and spins, in r²SCAN and HSE06. Its relaxation is in the meta-GGA r²SCAN, as a closed shell. That state's bonds, charges and core levels are used to choose at most three atoms, within 5.5 Å of the defect. On that structure, r²SCAN, the screened hybrid HSE06 and the GGA PBEsol give each one's binding energy as the difference of two total energies (ΔSCF), without and with a whole core hole. Its electron leaves the cell, the valence electrons relax, and the atoms and the other core electrons are held. The hole has no spin, and there is no spin–orbit coupling. Such an energy holds a constant of the PAW file, so only its shift is given, from a reference in the same supercell. Our own code aligns each cell with the perfect one by its far atoms' core levels, and takes out the potential of a charged defect's images, as Kumagai and Oba's point charges (Phys. Rev. B 89, 195205) in the crystal's calculated static permittivity. Bader charges are from critic2, with the smooth valence density summed in the whole density's basins, so they can differ from all-electron ones. The warm-ups start from neutral atoms' density, which in a charged cell draws a harmless warning from VASP's mixer (BRMIX).", "definitions": "A positive shift is to a higher binding energy. It's that between two peaks of one sample, with one Fermi level, in the limit of few defects. A defect that moves the Fermi level also moves all the peaks together, which isn't counted. A charged defect's own potential is counted, with no screening by free carriers or by a nearby defect of the other sign. The initial-state part is from the Kohn–Sham core level in the ground state, and the screening part is the rest, which is negative where the electrons screen the hole better than at the reference. The final state is the one that an SCF with a closed shell reached, and there are no satellites, widths or intensities. Few atoms lie beside a dilute defect, so a shift doesn't show that its peak could be seen. A small v is a vacancy.", "lab_check": "This method missed its lab check, whose mark was a mean miss of 25%. On 36 shifts of a host's atom with one or two known bonds changed, r²SCAN's mean miss was 0.63 eV, or 56% of the measured shifts' mean size (59% in HSE06 and 52% in PBEsol). Of the 34 that were measured at 0.3 eV or more, it gave 33 the right sign and 1 almost no shift, but it gave the smaller shift of Si–H in silicon the wrong sign. All are lines of O, C, Si, Ge or As, so no metal's line was checked, and none was measured at a lone defect in a bulk crystal. They are of the same bond at a surface, at an interface or in a film, where its strain, screening and charge differ. Our shift was too large in 13 of the 14 where our defect was charged (mostly O–H), and too small in 15 of the 22 where it was neutral. On 6 shifts between two forms of a guest, mostly in heavily doped or implanted samples, r²SCAN's mean miss was 2.55 eV (89%), with every sign right. Most of that miss is from two shifts in SiO₂ between forms of opposite charge, which it made about 2.5 times too large.", "known_error": "In our tests in r²SCAN, a cell about twice as large moved 35 shifts at 16 charged defects by a mean 0.02 eV (1.5% of their mean size) and at most 0.08, and 12 shifts at 6 neutral ones by a mean 0.04 eV (6%) and at most 0.15, at a deep defect in silicon. A cutoff of 600 eV with harder PAW files for the light elements moved 20 shifts by a mean 0.01 eV (0.7%). Like atoms' core levels in the perfect cells differ by up to 0.04 eV, and mostly by under 0.01, so a shift of under 0.1 eV means little. Searching 61 defects again, with three times the random moves, found a lower state at 7 of their 183 stable charges (4%).", "notes": ["In our test on one pair of gas molecules, the frozen core of this PAW file for Mg made the Mg 2p shift 13% larger than all-electron ΔSCF's in PySCF."], "lines": [{"line": "Mg 2p", "atom": "Mg1", "which": "the defect's own Mg", "neighbours_in_r²SCAN": "4 O at 1.91 to 1.97 Å", "Bader_charge_in_r²SCAN_e": 1.66, "against": "the line of Mg_Zn(0) in the same crystal", "shift_eV": {"r²SCAN": -0.56, "HSE06": -0.58, "PBEsol": -0.54}, "agreement_between_methods": "The three methods agree on the sign. They span 0.04 eV, or 7% of their mean size.", "parts_in_r²SCAN_eV": {"initial_state": -0.55, "screening": -0.01}, "alignment_and_images_included_in_r²SCAN_eV": -0.35, "reference_sites_in_r²SCAN": [{"neighbours": "4 O at 1.95 to 1.96 Å", "Bader_charge_e": 1.66}]}, {"line": "Na 1s", "atom": "Na2", "which": "the defect's own Na", "neighbours_in_r²SCAN": "4 O at 2.18 to 2.19 Å", "Bader_charge_in_r²SCAN_e": 0.84, "against": "the line of Na_Zn(-1) in the same crystal", "shift_eV": {"r²SCAN": 0.01, "HSE06": 0.01, "PBEsol": 0.01}, "agreement_between_methods": "The three methods agree that it's within 0.1 eV of zero. They span 0.00 eV.", "parts_in_r²SCAN_eV": {"initial_state": 0.01, "screening": 0.0}, "alignment_and_images_included_in_r²SCAN_eV": 0.02, "reference_sites_in_r²SCAN": [{"neighbours": "4 O at 2.18 to 2.20 Å", "Bader_charge_e": 0.84}]}, {"line": "O 1s", "atom": "O3", "which": "the O whose bonds the defect changes most, or one of several such, which is on or near a site of its own, 1.9 Å from the nearest part of the defect", "neighbours_in_r²SCAN": "1 Mg at 1.91 Å, 2 Zn at 1.91 Å and 1 Na at 2.18 Å", "Bader_charge_in_r²SCAN_e": -1.39, "against": "the line of O in the perfect crystal", "shift_eV": {"r²SCAN": -1.22, "HSE06": -1.26, "PBEsol": -1.22}, "agreement_between_methods": "The three methods agree on the sign. They span 0.04 eV, or 3% of their mean size.", "parts_in_r²SCAN_eV": {"initial_state": -1.56, "screening": 0.34}, "alignment_and_images_included_in_r²SCAN_eV": -0.34, "reference_sites_in_r²SCAN": [{"neighbours": "4 Zn at 1.97 to 1.98 Å", "Bader_charge_e": -1.27}]}], "structure_in_r²SCAN": {"shape": "One Mg lies on a 4-fold site of Zn, with 4 O at 1.91 to 1.97 Å. One Na lies on a 4-fold site of Zn, with 4 O at 2.18 to 2.19 Å. Those two atoms are 3.24 Å apart.", "largest_force_eV_per_Å": 0.03, "triplet_above_the_closed_shell_at_this_structure_and_k_point_eV": 2.1, "nearest_and_most_shifted_atoms": {"columns": "atom, x, y and z (Å from the defect's middle), Bader charge (e), and initial-state shift (eV; Mg 2p, Na 1s, O 1s and Zn 2p) from its own site in the perfect crystal, or for one of the defect's own atoms from its reference", "rows": ["Mg1 0.000 -0.942 -1.319 +1.66 -0.55", "Na2 0.000 0.942 1.319 +0.84 +0.01", "O3 0.000 -1.113 0.588 -1.39 -1.56", "O4 1.621 -1.856 -1.943 -1.35 -0.60", "O5 -1.621 -1.855 -1.943 -1.36 -0.60", "O6 0.000 0.934 -1.908 -1.36 -0.60", "O7 1.782 1.982 0.623 -1.29 -1.22", "O8 -1.781 1.982 0.623 -1.29 -1.22", "O9 0.000 0.946 3.512 -1.29 -1.15", "Zn10 0.001 0.959 -3.881 +1.27 -0.26", "O11 0.000 -0.915 -4.513 -1.28 -0.27", "Zn12 1.628 -1.861 -3.910 +1.27 -0.27", "Zn13 -1.627 -1.863 -3.912 +1.27 -0.28", "Zn14 -1.622 -3.712 -1.291 +1.27 -0.28", "Zn15 -1.602 -1.869 1.304 +1.26 -0.52", "Zn16 1.601 -1.870 1.305 +1.26 -0.52"]}, "references": {"Mg_Zn(0)": "One Mg lies on a 4-fold site of Zn, with 4 O at 1.95 to 1.96 Å.", "Na_Zn(-1)": "One Na lies on a 4-fold site of Zn, with 4 O at 2.18 to 2.20 Å."}, "primitive_cell_Å": ["3.2354 0.0000 0.0000", "-1.6177 2.8020 0.0000", "0.0000 0.0000 5.2115"], "supercell_matrix": [[2, 4, -1], [1, -3, -1], [-4, -3, -1]], "nearest_image_Å": 12.4}, "run_times": ["r²SCAN relaxation in VASP, with core levels and a triplet's single point, 3 runs (140 atoms): 430 to 674 s each on 16 vCPUs (AMD EPYC).", "r²SCAN relaxation of the perfect cell in VASP, with core levels (140 atoms): 606 s on 16 vCPUs (AMD EPYC).", "r²SCAN single point in VASP, and its Bader charges in critic2, 4 runs (140 atoms): 365 to 525 s each on 16 vCPUs (AMD EPYC).", "r²SCAN single points without a core hole and with each, in VASP, from a semilocal warm-up, 4 runs (140 atoms): 590 to 2,385 s each on 16 vCPUs (AMD EPYC).", "HSE06 single point without a core hole, in VASP, from a semilocal warm-up, 4 runs (140 atoms): 999 to 1,185 s each on 16 vCPUs (Intel Xeon).", "HSE06 single point with a core hole, in VASP, from a semilocal warm-up, 6 runs (140 atoms): 1,393 to 1,996 s each on 16 vCPUs (AMD EPYC, Intel Xeon).", "PBEsol single points without a core hole and with each, in VASP, from a semilocal warm-up, 4 runs (140 atoms): 322 to 687 s each on 16 vCPUs (AMD EPYC).", "PBEsol single point without a core hole, in VASP, from a semilocal warm-up (140 atoms): 241 s on 16 vCPUs (AMD EPYC)."]}